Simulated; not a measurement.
{"formula": "ScNb2Mn9", "space_group": "C2/m", "property": "electric field gradients and quadrupole couplings", "method": {"name": "r²SCAN", "program": "dft", "known_error": "In our tests on 74 crystals, none a known magnet or with a U, 83 quadrupole couplings lay typically 10% from the measured ones, but small ones can be far off, and in four salts with nearly degenerate d orbitals Fe's Mössbauer splittings were mostly 1.6 to 3 times too large."}, "notes": ["The gradients are for atoms at rest. Vzz is the tensor's principal value of largest size. A coupling is the size of eQVzz/h, for the isotope's tabulated quadrupole moment Q (Stone, IAEA, INDC(NDS)-0833, 2021). A site's number counts its element's sites in the structure's order.", "The gradients are those of the magnetic state, whose order, uneven filling of the orbitals or slight distortion can give a site a gradient or an asymmetry that the structure's symmetry forbids. Where it makes a site's atoms differ, the largest is given. An NQR line leaves out the hyperfine field of that order, which would split it.", "The remaining notes are on the crystal's structure and ground state.", "r²SCAN can give a metal moments that are too large, or that the real one lacks, and can choose the wrong order.", "r²SCAN's large moments on Mn made several metals' volumes over 5% too large in our tests."], "caution": "Some of these results are doubtful; see the notes after them.", "structure": {"cell": {"a": 8.708, "b": 5.111, "c": 8.675, "beta": 110.2}, "sites": [["Sc", "2a", 0, 0, 0], ["Nb", "4i", 0.1295, 0, 0.4255], ["Mn", "2d", 0, 0.5, 0.5], ["Mn", "4i", 0.3367, 0, 0.0111], ["Mn", "4i", 0.407, 0, 0.733], ["Mn", "8j", 0.1729, 0.2476, 0.7446]], "relaxed_in": "r²SCAN", "starting_structure": "a calculated one from the Alexandria database"}, "values": {"sites": {"Sc": {"Vzz_1e21_V_per_m2": -0.98, "asymmetry": 0.48, "isotope": "45Sc", "quadrupole_coupling_size_MHz": 5.23, "highest_NQR_line_MHz": 1.09}, "Nb": {"Vzz_1e21_V_per_m2": -1.94, "asymmetry": 0.91, "Vzz_axis": "towards a neighbouring Mn", "isotope": "93Nb", "quadrupole_coupling_size_MHz": 15.0, "highest_NQR_line_MHz": 2.33}, "Mn1": {"Vzz_1e21_V_per_m2": -3.7, "asymmetry": 0.34, "isotope": "55Mn", "quadrupole_coupling_size_MHz": 29.5, "highest_NQR_line_MHz": 8.66}, "Mn2": {"Vzz_1e21_V_per_m2": -3.72, "asymmetry": 0.21, "isotope": "55Mn", "quadrupole_coupling_size_MHz": 29.7, "highest_NQR_line_MHz": 8.83}, "Mn3": {"Vzz_1e21_V_per_m2": -2.4, "asymmetry": 0.49, "isotope": "55Mn", "quadrupole_coupling_size_MHz": 19.1, "highest_NQR_line_MHz": 5.51}, "Mn4": {"Vzz_1e21_V_per_m2": 2.01, "asymmetry": 0.41, "isotope": "55Mn", "quadrupole_coupling_size_MHz": 16.0, "highest_NQR_line_MHz": 4.66}}}, "ground_state": {"method": "r²SCAN", "program": "dft", "energy_above_hull_meV_per_atom": 69, "magnetic_order": "antiferromagnetic"}, "notes_on_the_results": {"notes": ["By Löwdin's projections, Nb's d orbitals hold 4.51 electrons, and dxy + dx²−y² − (dxz + dyz)/2 − dz² is −0.02, with z along the axis of Vzz. These counts move charge from anions to cations, so they compare only between sites with like neighbours, and to about 0.03 electron. A positive imbalance makes Vzz more positive, but uneven p orbitals, which aren't counted, often outweigh it.", "At Sc, Mn1, Mn2, Mn3 and Mn4, a coarser mesh of k-points may change the gradient by up to a quarter, or by 0.04 × 10²¹ V/m² where it is small.", "Where the asymmetry is near 1, Vzz's sign and axis say little.", "The remaining notes are on the crystal's structure and ground state.", "The crystal's relaxation began in space group R-3m with 12 atoms in the primitive cell, and didn't keep that symmetry."]}, "run_times": {"this_property": ["r²SCAN single point with electric field gradients, 2 runs (24 atoms, spin-polarised): 92 s (270 k-points) and 3.1 min (600 k-points) on 16 vCPUs (AMD EPYC).", "r²SCAN single point (24 atoms, 270 k-points, spin-polarised): 1.9 min on 16 vCPUs (AMD EPYC).", "Together these used 1.8 vCPU-hours."]}}